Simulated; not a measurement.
{"formula": "YSc2Ni3", "space_group": "P4/mmm", "property": "relaxed structure and formation energy", "method": {"name": "r²SCAN", "program": "dft", "known_error": "On alloys and other crystals with few anions or none in our tests, it missed measured formation enthalpies by 0.05 eV per atom and volumes by 1.5% on average. Its competing phases and elements may have used any of our builds. Put on one zero, their energies agreed within 0.13 meV per atom in nine of ten, but about one magnetic run in fifty ended in another state."}, "notes": ["A learned potential took the relaxation's first steps, and DFT finished it. No distortion of lower symmetry was looked for, except any that an order of spins or orbitals brings, so the crystal may be unstable against one.", "The hull is built from a list of measured and predicted phases of these elements, in the same method. Most of those were relaxed by a learned potential and then loosely by DFT, which in a few left the potential's cell as it was.", "In our tests the cohesive energies of 22 transition metals missed by 0.4 eV per atom on average, and a compound carries its elements' errors in proportion.", "The states at the Fermi level are averaged over about 0.1 eV.", "A label such as Ni1 counts that element's sites, in the structure's order.", "The formation energy is relative to hcp Y (ferromagnetic in r²SCAN, unlike the real metal; the moments lower that metal by about 40 meV per Y atom), hcp Sc (ferromagnetic in r²SCAN, unlike the real metal; the moments lower that metal by about 40 meV per Sc atom) and ferromagnetic fcc Ni.", "Our list of phases has no other structure of this formula, so none was compared."], "values": {"formation_energy_eV_per_atom": -0.403, "energy_above_hull_meV_per_atom": 32, "cohesive_energy_eV_per_atom": 4.76, "band_gap_eV": 0.0, "states_at_fermi_level_per_eV_per_atom": 0.69, "unenhanced_sommerfeld_coefficient_mJ_per_K2_per_mol_of_atoms": 1.62, "density_g_per_cm3": 5.88, "volume_Å3_per_atom": 16.7, "magnetic_order": "none", "dimensions_of_bonding": 3, "is_polar": false, "nearest_neighbours_Å": {"Sc–Ni": 2.69, "Y–Ni": 2.94}, "neighbours": {"Y": "8 Ni at 2.94 Å, 4 Y at 3.21 Å and 2 Sc at 3.31 Å", "Sc": "8 Ni (4 at 2.69 and 4 at 2.75 Å), 5 Sc (1 at 3.10 and 4 at 3.21 Å) and 1 Y at 3.31 Å", "Ni1": "8 Sc at 2.75 Å and 6 Ni (2 at 2.99 and 4 at 3.21 Å)", "Ni2": "4 Sc at 2.69 Å, 4 Y at 2.94 Å and 5 Ni (1 at 2.99 and 4 at 3.21 Å)"}, "lowest_mixture_of_other_formulas": [{"formula": "ScNi", "space_group": "Pm-3m", "share_of_atoms": 0.667, "formation_energy_eV_per_atom": -0.466, "structure_is_from": "the Materials Project"}, {"formula": "YNi", "space_group": "Pnma", "share_of_atoms": 0.333, "formation_energy_eV_per_atom": -0.374, "structure_is_from": "the Materials Project"}], "energy_above_that_mixture_meV_per_atom": 32}, "structure": {"cell": {"a": 3.212, "c": 9.714}, "sites": [["Y", "1a", 0, 0, 0], ["Sc", "2g", 0, 0, 0.3404], ["Ni", "1d", 0.5, 0.5, 0.5], ["Ni", "2h", 0.5, 0.5, 0.1926]], "relaxed_in": "r²SCAN", "before_relaxation": {"source": "a calculated one from the Alexandria database", "space_group": "P4/mmm", "cell": {"a": 3.233, "c": 9.788}, "sites": [["Y", "1a", 0, 0, 0], ["Sc", "2g", 0, 0, 0.3405], ["Ni", "1d", 0.5, 0.5, 0.5], ["Ni", "2h", 0.5, 0.5, 0.1909]]}}, "notes_on_the_results": {"notes": ["The relaxed crystal is itself among the listed phases, one from Alexandria.", "No lower state came from starting with parallel or opposed spins."]}, "run_times": {"relaxation_and_ground_state": ["The learned potential PET-OMat, first guess at the structure, which DFT may not use (6 atoms): 12 s on 4 vCPUs (AMD EPYC).", "r²SCAN single point, 14 runs: from 7 s (6 atoms, 324 k-points, light settings) to 45 s (12 atoms, 200 k-points, spin-polarised, light settings) on 4 vCPUs (Intel Xeon), summing to 4.4 min.", "r²SCAN relaxation (6 atoms, 384 k-points, 4 steps): 16 s on 4 vCPUs (Intel Xeon).", "r²SCAN relaxation (6 atoms, 864 k-points, 4 steps): 5 s on 16 vCPUs (AMD EPYC).", "r²SCAN single point with band energies (6 atoms, 432 k-points, bands at 211 k-points): 18 s on 4 vCPUs (Intel Xeon).", "Together these used 22 vCPU-minutes."]}}